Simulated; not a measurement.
{"formula": "In3BiTe", "space_group": "P2_1/m", "property": "surface energy and work function", "of": {"face": "(1 0 -1)", "termination": "In, with Te at 1.42 Å beneath it as cut"}, "method": {"name": "r²SCAN+rVV10 on a slab", "program": "dft", "known_error": "In our r²SCAN tests, work functions were 0.2 eV too low on average and up to 0.7 (37 faces of 16 crystals), and five elements' mean surface energies within 21% of measurement; compounds' are untested."}, "notes": ["The surface stress is rough: in our test on one face of a metal, it went from 0.8 to 1.9 N/m with the mesh and the thickness.", "The cut isn't flat, but goes round some atoms.", "The cut breaks 8.5 In–Te (2.95 to 3.23 Å), 4.2 In–Bi (3.06 Å) and 4.2 In–In (3.36 Å) bonds per nm², besides 8.5 In–In (3.60 Å) contacts, for the two new faces together.", "The slab is bare and stoichiometric. A learned potential (PET-OMat) chose its cut and starting positions, from which r²SCAN+rVV10 relaxed it, with its middle held. A reconstruction may have been missed, and no other thickness was tried.", "The values leave out spin–orbit coupling."], "caution": "Some of these results are doubtful; see the notes after them.", "values": {"surface_energy_J_per_m2": 0.41, "work_function_eV": 4.73, "tensile_surface_stress_averaged_over_directions_N_per_m": 0.1, "outer_atoms_move_out_from_slab_middle_A": {"In": -2.18}}, "structure": {"cell": {"a": 7.322, "b": 4.682, "c": 9.878, "beta": 109.85}, "sites": [["In", "2e", 0.0026, 0.25, 0.3947], ["In", "2e", 0.6281, 0.25, 0.6151], ["In", "2e", 0.7003, 0.25, 0.9808], ["Bi", "2e", 0.5499, 0.25, 0.29], ["Te", "2e", 0.0253, 0.25, 0.8273]], "relaxed_in": "r²SCAN+rVV10", "starting_structure": "a calculated one from the Alexandria database", "slab": {"atoms": 20, "thickness_A": 13.5, "surface_cell": {"a": 4.68, "b": 10.1, "gamma": 90.0}}}, "ground_state": {"method": "r²SCAN+rVV10", "program": "dft", "energy_above_hull_meV_per_atom": 81, "magnetic_order": "none"}, "notes_on_the_results": {"notes": ["Relaxing forms new In–In bonds of 2.87 Å in place of severed ones.", "It moves In atoms by up to 2.4 Å, so the values are of a face that has rearranged, and may no longer end as it was cut.", "Another cut of this face gives 0.34 J/m².", "The remaining notes are on the crystal's structure and ground state.", "The ground state's bands, in r²SCAN+rVV10, touch or overlap only slightly, and that functional can close a real gap."]}, "run_times": {"this_property": ["The learned potential PET-OMat, first guess at the structure, which DFT may not use (10 atoms): 9 s on 4 vCPUs (Intel Xeon).", "The learned potential PET-OMat, screening and relaxations of candidate slabs, 3 runs (at most 128 atoms): from 34 s (1 face) to 4.3 min (13 faces) on 16 vCPUs, summing to 5.6 min.", "r²SCAN+rVV10 relaxation in a fixed cell, 6 runs (cell with vacuum): from 40 s (20 atoms, 40 k-points, 6 steps) to 2.7 min (40 atoms, 16 k-points, 10 steps) on 16 vCPUs (AMD EPYC), summing to 7.3 min.", "r²SCAN+rVV10 single point, 9 runs: from 23 s (10 atoms, 720 k-points) to 98 s (40 atoms, 36 k-points, cell with vacuum) on 16 vCPUs (AMD EPYC), summing to 6.9 min.", "r²SCAN+rVV10 single point with band energies, 3 runs (20 atoms, cell with vacuum): from 45 s (72 k-points, bands at 18 k-points) to 57 s (96 k-points, bands at 22 k-points) on 16 vCPUs (AMD EPYC), summing to 2.5 min.", "r²SCAN+rVV10 single point (10 atoms, 720 k-points): 2.4 min on 4 vCPUs (Intel Xeon Platinum 8488C).", "Together these used 6.1 vCPU-hours.", "These runs were for 6 cuts of its faces together."]}}